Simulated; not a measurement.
{"formula": "Ba2TeS", "space_group": "R3m", "property": "orbital make-up of the electronic states", "method": {"name": "r²SCAN+rVV10, with Löwdin's projections of the states", "program": "our DFT code", "known_error": "In our tests on 61 crystals, our DFT code and VASP agreed within 0.05 eV on a centre and 1 point on a share nine times in ten, but another choice of orbitals often changes a share by 10 to 60% of itself, and typically moves a centre by 0.1 eV, or by 0.3 for an early metal's d and 0.7 for a metal's p."}, "notes": ["Our DFT code projects the states on free atoms' orbitals, made orthogonal by Löwdin's method, and our own script averages over energy, so counts and shares are approximate.", "A shell's centre is the mean energy of the middle 80% of its filled states, over all its element's atoms, and its marks are the means around their 10% and 90% points. Its count includes its share of the bonds, so a formally empty shell has one too.", "Energies are from the valence-band top, and states are counted down to −17 eV. A shell may have gaps between its marks, so its centre is a mean and needn't be a level. Weight in a distant band can pull a mark far out, and the centre too.", "The shares of the highest filled and the lowest empty state are means over any states that are degenerate with them. Those within 0.3 eV can differ, since a flatter band nearby can outweigh that state.", "The rest of the states lies in shells that aren't named, such as most elements' outer s, or in no orbital, as between the atoms. Most metals' empty p shells aren't projected on, so their neighbours' counts and shares take in part of that weight.", "The empty d shell of Ba is projected on for the shares, and not for the counts.", "The d shell of Ba is wide enough to take in part of the neighbours' states, so its weight in the filled states can be too high.", "These states are calculated without spin–orbit coupling, which would split Ba 5p and Te 5p.", "The remaining notes are on the crystal's structure and ground state.", "The gap in r²SCAN+rVV10 is typically 20 to 30% too narrow, by our tests.", "With spin–orbit coupling a gap in r²SCAN+rVV10 is usually too narrow, so it needn't be nearer the real one than the gap without."], "caution": "The crystal's structure or ground state is in some doubt; see the notes after the results.", "values": {"filled_shells": {"Ba 5p": {"electrons_per_atom": 6.0, "centre_eV": -12.55, "lower_mark_eV": -13.0, "upper_mark_eV": -11.8}, "Te 5s": {"electrons_per_atom": 1.9, "centre_eV": -9.14, "lower_mark_eV": -10.1, "upper_mark_eV": -9.1}, "Te 5p": {"electrons_per_atom": 5.4, "centre_eV": -0.81, "lower_mark_eV": -1.8, "upper_mark_eV": -0.2}, "S 3p": {"electrons_per_atom": 5.5, "centre_eV": -1.7, "lower_mark_eV": -2.2, "upper_mark_eV": -1.0}}, "shares_within_0.3_eV_of_the_valence_band_top_percent": {"Te 5p": 79, "Ba 5d": 15, "S 3p": 4, "the rest": 2}, "shares_within_0.3_eV_of_the_conduction_band_bottom_percent": {"Ba 5d": 92, "Te 5p": 2, "S 3p": 1, "the rest": 5}, "shares_of_the_highest_filled_state_percent": {"Te 5p": 80, "Ba 5d": 13, "S 3p": 5, "the rest": 1}, "shares_of_the_lowest_empty_state_percent": {"Ba 5d": 95, "Te 5p": 1, "the rest": 4}}, "structure": {"cell": {"a": 4.629, "c": 24.288}, "sites": [["Ba", "3a", 0, 0, 0], ["Ba", "3a", 0, 0, 0.1828], ["Te", "3a", 0, 0, 0.4241], ["S", "3a", 0, 0, 0.5926]], "relaxed_in": "r²SCAN+rVV10", "starting_structure": "a calculated one from the Alexandria database"}, "ground_state": {"method": "r²SCAN+rVV10", "program": "our DFT code", "energy_above_hull_meV_per_atom": 93, "magnetic_order": "none"}, "notes_on_the_results": {"notes": ["The highest energy at which Ba 5p holds most of the states is −12.25 eV, and the next band begins 1.15 eV above that.", "The remaining notes are on the crystal's structure and ground state.", "Another structure of this formula, one from Alexandria in space group R-3m, lies 62 meV per atom below the crystal."]}, "run_times": {"this_property": ["Our DFT code, r²SCAN+rVV10 single point with density of states, 2 runs (4 atoms, 7×7×7 k-mesh, 14×14×14 k-mesh for the density of states): 10 to 21 s each on 16 vCPUs.", "Of these, the runs added for the analysis of the shells (methods run: r²SCAN+rVV10) used 2.7 vCPU-minutes.", "Of these, the runs added for the analysis of the band edges (methods run: r²SCAN+rVV10) used 5.6 vCPU-minutes.", "A calculation may also rest on runs that weren't added for it."]}}